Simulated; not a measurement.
{"material": "Sb(0001) on B-ended ReB₂(0001) (rhenium diboride structure)", "family": "metal films on borides", "design": {"metal": "Sb(0001)", "substrate": "ReB2(0001):B"}, "interface": "Sb(0001) on B-ended ReB₂(0001) (rhenium diboride structure)", "metal_structure": "α-arsenic", "model": "A clean film on a clean face, at 0 K. It is strained to a common cell with at least six of its atoms to a layer, and never to a smaller one or a multiple of that, even where the two lattices match, so it usually meets the face at many different sites. The work of adhesion is the work to part them, or twice the metal's surface energy if that is less. The contact angle follows from it by the Young–Dupré equation.", "method": "r²SCAN+rVV10 with PAW, in the DFT code. The learned potential PET-MAD searched for the face's reconstruction and the film's placing, and DFT relaxed the lowest that it found, with the ceramic's lower half held and the film's outer layers rigid. There is no dipole correction. Each material's crystal, the ceramic's surface energy and the metal's were calculated once beforehand, and aren't among this design's timed runs. The crystals are from the DFT code, and a surface energy whose method isn't given above is from the DFT code.", "check_against_measurements": {"summary": "The work of adhesion was compared with published wetting, mostly read at second hand (Samsonov 1973, Passerone 2006 and 2007, and others). Nearly all is of liquid drops, whose works were divided by 0.78, the median ratio of the liquids' measured tensions to the calculated surface energies. On 18 pairs, changes were 1.21 J/m² off, against 1.36 for predicting none. All 18 were calculated to wet fully, though 13 were measured at over 90°, perhaps on oxidised faces. Each value is then twice the metal's surface energy, whatever the substrate. With one disputed pair, Cu on TiB₂, the method is no better than predicting no change. The height is unchecked. Those pairs are all on TiB₂, ZrB₂ and HfB₂, so the other borides are unchecked, as are films of Sb, Bi and compounds.", "properties": {"work of adhesion": {"bar": "missed, with an error in a change of 1.21 J/m² where at most 0.45 was allowed, and 55% of signs right where 80% were needed", "least_change_taken_as_resolved": "1.3 J/m²"}}}, "warnings": ["This face's ending names its highest atoms, or an ionic crystal's highest cation, which needn't make up its whole outer plane."], "work_of_adhesion_J_per_m2": 0.47, "work_to_part_J_per_m2": 0.47, "work_to_part_before_sides_relax_J_per_m2": 0.48, "work_to_part_by_PET_MAD_J_per_m2": 0.23, "given_back_as_sides_relax_J_per_m2": {"film": 0.0, "ceramic": 0.0}, "contact_angle_degrees": 55, "metal_surface_energy_J_per_m2": 0.3, "ceramic_surface_energy_mean_of_both_faces_J_per_m2": 4.27, "first_layer_above_highest_ceramic_atom_angstrom": 2.88, "first_layer_to_nearest_ceramic_atom": {"Sb–Re": {"least_angstrom": 4.53, "mean_angstrom": 4.69, "film_atoms": 7, "film_atoms_near_the_least": 7, "near_means_within_angstrom": 0.35}, "Sb–B": {"least_angstrom": 2.87, "mean_angstrom": 3.05, "film_atoms": 7, "film_atoms_near_the_least": 7, "near_means_within_angstrom": 0.35}}, "in_the_top_angstrom_of_a_cell_of_the_bare_face": "2 B", "area_angstrom2": 116.3, "film_principal_strains": [0.0121, 0.0121], "angle_as_laid_between_film_shortest_in_plane_bond_and_face_shortest_repeat_degrees": 19.1, "k_mesh": [3, 3, 1], "crystals": ["ReB₂ is indexed in P63/mmc, with a = 2.897 Å, c = 7.457 Å, as DFT relaxed it. It started from the Crystallography Open Database's entry 2310090, which PET-MAD relaxed first.", "Sb is indexed in R-3m, with a = 4.328 Å, c = 11.344 Å, as DFT relaxed it. It started from the Crystallography Open Database's entry 9009655, which PET-MAD relaxed first."], "structure_relaxed_by_PET_MAD": {"cell_angstrom": [[-5.794, 10.036, 0.0], [-11.589, 0.0, 0.0], [0.0, 0.0, 35.971]], "elements": ["Re", "Re", "Re", "Re", "Re", "Re", "Re", "Re", "Re", "Re", "Re", "Re", "Re", "Re", "Re", "Re", "B", "B", "B", "B", "B", "B", "B", "B", "B", "B", "B", "B", "B", "B", "B", "B", "B", "B", "B", "B", "B", "B", "B", "B", "B", "B", "B", "B", "B", "B", "B", "B", "Re", "Re", "Re", "Re", "Re", "Re", "Re", "Re", "Re", "Re", "Re", "Re", "Re", "Re", "Re", "Re", "B", "B", "B", "B", "B", "B", "B", "B", "B", "B", "B", "B", "B", "B", "B", "B", "B", "B", "B", "B", "B", "B", "B", "B", "B", "B", "B", "B", "B", "B", "B", "B", "Re", "Re", "Re", "Re", "Re", "Re", "Re", "Re", "Re", "Re", "Re", "Re", "Re", "Re", "Re", "Re", "B", "B", "B", "B", "B", "B", "B", "B", "B", "B", "B", "B", "B", "B", "B", "B", "B", "B", "B", "B", "B", "B", "B", "B", "B", "B", "B", "B", "B", "B", "B", "B", "Re", "Re", "Re", "Re", "Re", "Re", "Re", "Re", "Re", "Re", "Re", "Re", "Re", "Re", "Re", "Re", "B", "B", "B", "B", "B", "B", "B", "B", "B", "B", "B", "B", "B", "B", "B", "B", "B", "B", "B", "B", "B", "B", "B", "B", "B", "B", "B", "B", "B", "B", "B", "B", "Sb", "Sb", "Sb", "Sb", "Sb", "Sb", "Sb", "Sb", "Sb", "Sb", "Sb", "Sb", "Sb", "Sb", "Sb", "Sb", "Sb", "Sb", "Sb", "Sb", "Sb", "Sb", "Sb", "Sb", "Sb", "Sb", "Sb", "Sb", "Sb", "Sb", "Sb", "Sb", "Sb", "Sb", "Sb", "Sb", "Sb", "Sb", "Sb", "Sb", "Sb", "Sb"], "positions_angstrom": [[-1.449, 0.836, 5.5], [-4.346, 0.836, 5.5], [-7.243, 0.836, 5.5], [-10.14, 0.836, 5.5], [-2.897, 3.346, 5.5], [-5.795, 3.346, 5.5], [-8.692, 3.346, 5.5], [-11.589, 3.346, 5.5], [-4.346, 5.855, 5.5], [-7.243, 5.855, 5.5], [-10.14, 5.855, 5.5], [-13.038, 5.855, 5.5], [-5.795, 8.364, 5.5], [-8.692, 8.364, 5.5], [-11.589, 8.364, 5.5], [-14.486, 8.364, 5.5], [-2.897, 1.673, 6.897], [-5.794, 1.673, 6.897], [-8.692, 1.673, 6.897], [-11.589, 1.673, 6.897], [-4.346, 4.182, 6.897], [-7.243, 4.182, 6.897], [-10.14, 4.182, 6.897], [-13.038, 4.182, 6.897], [-5.794, 6.691, 6.897], [-8.692, 6.691, 6.897], [-11.589, 6.691, 6.897], [-14.486, 6.691, 6.897], [-7.243, 9.2, 6.897], [-10.14, 9.2, 6.897], [-13.038, 9.2, 6.897], [-15.935, 9.2, 6.897], [-1.449, 0.836, 7.626], [-4.346, 0.836, 7.626], [-7.243, 0.836, 7.626], [-10.14, 0.836, 7.626], [-2.897, 3.346, 7.626], [-5.795, 3.346, 7.626], [-8.692, 3.346, 7.626], [-11.589, 3.346, 7.626], [-4.346, 5.855, 7.626], [-7.243, 5.855, 7.626], [-10.14, 5.855, 7.626], [-13.038, 5.855, 7.626], [-5.795, 8.364, 7.626], [-8.692, 8.364, 7.626], [-11.589, 8.364, 7.626], [-14.486, 8.364, 7.626], [-2.897, 1.673, 9.138], [-5.794, 1.673, 9.138], [-8.692, 1.673, 9.138], [-11.589, 1.673, 9.138], [-4.346, 4.182, 9.138], [-7.243, 4.182, 9.138], [-10.14, 4.182, 9.138], [-13.038, 4.182, 9.138], [-5.794, 6.691, 9.138], [-8.692, 6.691, 9.138], [-11.589, 6.691, 9.138], [-14.486, 6.691, 9.138], [-7.243, 9.2, 9.138], [-10.14, 9.2, 9.138], [-13.038, 9.2, 9.138], [-15.935, 9.2, 9.138], [-1.449, 0.836, 10.646], [-4.346, 0.836, 10.646], [-7.243, 0.836, 10.646], [-10.14, 0.836, 10.646], [-2.897, 3.346, 10.646], [-5.794, 3.346, 10.646], [-8.692, 3.346, 10.646], [-11.589, 3.346, 10.646], [-4.346, 5.855, 10.646], [-7.243, 5.855, 10.646], [-10.14, 5.855, 10.646], [-13.038, 5.855, 10.646], [-5.794, 8.364, 10.646], [-8.692, 8.364, 10.646], [-11.589, 8.364, 10.646], [-14.486, 8.364, 10.646], [-2.897, 1.673, 11.371], [-5.794, 1.673, 11.371], [-8.692, 1.673, 11.371], [-11.589, 1.673, 11.371], [-4.346, 4.182, 11.371], [-7.243, 4.182, 11.371], [-10.14, 4.182, 11.371], [-13.038, 4.182, 11.371], [-5.794, 6.691, 11.371], [-8.692, 6.691, 11.371], [-11.589, 6.691, 11.371], [-14.486, 6.691, 11.371], [-7.243, 9.2, 11.371], [-10.14, 9.2, 11.371], [-13.038, 9.2, 11.371], [-15.935, 9.2, 11.371], [-1.448, 0.836, 12.889], [-4.344, 0.836, 12.889], [-7.242, 0.836, 12.89], [-10.139, 0.836, 12.889], [-2.896, 3.345, 12.889], [-5.793, 3.345, 12.889], [-8.69, 3.345, 12.89], [-11.588, 3.345, 12.889], [-4.344, 5.854, 12.89], [-7.242, 5.854, 12.889], [-10.139, 5.854, 12.889], [-13.036, 5.854, 12.89], [-5.793, 8.363, 12.889], [-8.69, 8.363, 12.889], [-11.588, 8.363, 12.889], [-14.485, 8.363, 12.889], [-2.898, 1.671, 14.388], [-5.794, 1.672, 14.388], [-8.692, 1.672, 14.39], [-11.589, 1.671, 14.387], [-4.345, 4.18, 14.388], [-7.243, 4.18, 14.389], [-10.14, 4.18, 14.388], [-13.038, 4.181, 14.388], [-5.794, 6.689, 14.387], [-8.692, 6.69, 14.388], [-11.589, 6.69, 14.388], [-14.486, 6.689, 14.39], [-7.244, 9.199, 14.389], [-10.14, 9.199, 14.389], [-13.038, 9.199, 14.387], [-15.935, 9.199, 14.387], [-1.452, 0.836, 15.092], [-4.346, 0.834, 15.089], [-7.24, 0.837, 15.092], [-10.14, 0.834, 15.089], [-2.896, 3.343, 15.089], [-5.794, 3.344, 15.089], [-8.692, 3.343, 15.09], [-11.589, 3.343, 15.088], [-4.344, 5.849, 15.092], [-7.243, 5.853, 15.088], [-10.14, 5.853, 15.089], [-13.037, 5.854, 15.09], [-5.794, 8.362, 15.088], [-8.691, 8.362, 15.09], [-11.589, 8.362, 15.089], [-14.487, 8.362, 15.089], [-2.899, 1.672, 16.606], [-5.792, 1.672, 16.604], [-8.692, 1.671, 16.609], [-11.589, 1.67, 16.602], [-4.345, 4.179, 16.605], [-7.242, 4.18, 16.606], [-10.14, 4.179, 16.605], [-13.036, 4.181, 16.605], [-5.793, 6.688, 16.602], [-8.69, 6.689, 16.604], [-11.589, 6.69, 16.604], [-14.485, 6.69, 16.61], [-7.242, 9.198, 16.608], [-10.139, 9.198, 16.606], [-13.039, 9.199, 16.602], [-15.934, 9.198, 16.603], [-2.9, -0.006, 18.337], [-5.798, 0.001, 18.319], [-8.692, -0.003, 18.326], [-11.589, -0.003, 18.316], [-4.343, 2.505, 18.375], [-7.244, 2.513, 18.328], [-10.138, 2.504, 18.324], [-13.037, 2.502, 18.32], [-5.787, 5.015, 18.318], [-8.696, 5.011, 18.313], [-11.588, 5.022, 18.318], [-14.479, 5.016, 18.33], [-7.24, 7.525, 18.325], [-10.133, 7.524, 18.318], [-13.038, 7.526, 18.326], [-15.932, 7.523, 18.319], [-4.346, 0.828, 18.268], [-7.236, 0.838, 18.262], [-10.142, 0.834, 18.276], [-1.454, 0.836, 18.271], [-5.792, 3.344, 18.269], [-8.692, 3.34, 18.283], [-11.587, 3.338, 18.25], [-2.888, 3.344, 18.26], [-7.237, 5.853, 18.251], [-10.137, 5.852, 18.283], [-13.033, 5.856, 18.282], [-4.341, 5.845, 18.273], [-8.682, 8.36, 18.281], [-11.591, 8.364, 18.248], [-14.482, 8.365, 18.278], [-5.79, 8.355, 18.262], [-14.128, 11.097, 21.296], [-11.6, 3.961, 21.296], [-14.932, 6.841, 21.289], [-21.555, 12.554, 21.214], [-18.211, 9.662, 21.301], [-19.09, 5.373, 21.294], [-10.78, 8.219, 21.288], [-15.752, 9.196, 22.826], [-19.061, 12.064, 22.754], [-16.578, 4.912, 22.755], [-11.622, 10.638, 22.745], [-19.889, 7.756, 22.799], [-9.137, 3.46, 22.809], [-12.445, 6.343, 22.798], [-6.652, 2.989, 25.18], [-9.964, 5.856, 25.18], [-13.275, 8.724, 25.18], [-14.102, 4.422, 25.18], [-16.586, 11.591, 25.18], [-17.414, 7.29, 25.18], [-20.725, 10.157, 25.18], [-14.102, 11.113, 26.69], [-11.619, 3.944, 26.69], [-14.93, 6.812, 26.69], [-21.552, 12.547, 26.69], [-18.241, 9.68, 26.69], [-19.069, 5.378, 26.69], [-10.791, 8.246, 26.69], [-15.758, 9.202, 28.961], [-19.069, 12.069, 28.961], [-16.586, 4.9, 28.961], [-11.619, 10.635, 28.961], [-19.897, 7.768, 28.961], [-9.136, 3.467, 28.961], [-12.447, 6.334, 28.961], [-6.652, 2.989, 30.471], [-9.964, 5.856, 30.471], [-13.275, 8.724, 30.471], [-14.102, 4.422, 30.471], [-16.586, 11.591, 30.471], [-17.414, 7.29, 30.471], [-20.725, 10.157, 30.471]]}, "structure_relaxed_by_DFT": {"cell_angstrom": [[-5.794, 10.036, 0.0], [-11.589, 0.0, 0.0], [0.0, 0.0, 35.971]], "elements": ["Re", "Re", "Re", "Re", "Re", "Re", "Re", "Re", "Re", "Re", "Re", "Re", "Re", "Re", "Re", "Re", "B", "B", "B", "B", "B", "B", "B", "B", "B", "B", "B", "B", "B", "B", "B", "B", "B", "B", "B", "B", "B", "B", "B", "B", "B", "B", "B", "B", "B", "B", "B", "B", "Re", "Re", "Re", "Re", "Re", "Re", "Re", "Re", "Re", "Re", "Re", "Re", "Re", "Re", "Re", "Re", "B", "B", "B", "B", "B", "B", "B", "B", "B", "B", "B", "B", "B", "B", "B", "B", "B", "B", "B", "B", "B", "B", "B", "B", "B", "B", "B", "B", "B", "B", "B", "B", "Re", "Re", "Re", "Re", "Re", "Re", "Re", "Re", "Re", "Re", "Re", "Re", "Re", "Re", "Re", "Re", "B", "B", "B", "B", "B", "B", "B", "B", "B", "B", "B", "B", "B", "B", "B", "B", "B", "B", "B", "B", "B", "B", "B", "B", "B", "B", "B", "B", "B", "B", "B", "B", "Re", "Re", "Re", "Re", "Re", "Re", "Re", "Re", "Re", "Re", "Re", "Re", "Re", "Re", "Re", "Re", "B", "B", "B", "B", "B", "B", "B", "B", "B", "B", "B", "B", "B", "B", "B", "B", "B", "B", "B", "B", "B", "B", "B", "B", "B", "B", "B", "B", "B", "B", "B", "B", "Sb", "Sb", "Sb", "Sb", "Sb", "Sb", "Sb", "Sb", "Sb", "Sb", "Sb", "Sb", "Sb", "Sb", "Sb", "Sb", "Sb", "Sb", "Sb", "Sb", "Sb", "Sb", "Sb", "Sb", "Sb", "Sb", "Sb", "Sb", "Sb", "Sb", "Sb", "Sb", "Sb", "Sb", "Sb", "Sb", "Sb", "Sb", "Sb", "Sb", "Sb", "Sb"], "positions_angstrom": [[-1.449, 0.836, 5.5], [-4.346, 0.836, 5.5], [-7.243, 0.836, 5.5], [-10.14, 0.836, 5.5], [-2.897, 3.346, 5.5], [-5.795, 3.346, 5.5], [-8.692, 3.346, 5.5], [-11.589, 3.346, 5.5], [-4.346, 5.855, 5.5], [-7.243, 5.855, 5.5], [-10.14, 5.855, 5.5], [-13.038, 5.855, 5.5], [-5.795, 8.364, 5.5], [-8.692, 8.364, 5.5], [-11.589, 8.364, 5.5], [-14.486, 8.364, 5.5], [-2.897, 1.673, 6.897], [-5.794, 1.673, 6.897], [-8.692, 1.673, 6.897], [-11.589, 1.673, 6.897], [-4.346, 4.182, 6.897], [-7.243, 4.182, 6.897], [-10.14, 4.182, 6.897], [-13.038, 4.182, 6.897], [-5.794, 6.691, 6.897], [-8.692, 6.691, 6.897], [-11.589, 6.691, 6.897], [-14.486, 6.691, 6.897], [-7.243, 9.2, 6.897], [-10.14, 9.2, 6.897], [-13.038, 9.2, 6.897], [-15.935, 9.2, 6.897], [-1.449, 0.836, 7.626], [-4.346, 0.836, 7.626], [-7.243, 0.836, 7.626], [-10.14, 0.836, 7.626], [-2.897, 3.346, 7.626], [-5.795, 3.346, 7.626], [-8.692, 3.346, 7.626], [-11.589, 3.346, 7.626], [-4.346, 5.855, 7.626], [-7.243, 5.855, 7.626], [-10.14, 5.855, 7.626], [-13.038, 5.855, 7.626], [-5.795, 8.364, 7.626], [-8.692, 8.364, 7.626], [-11.589, 8.364, 7.626], [-14.486, 8.364, 7.626], [-2.897, 1.673, 9.138], [-5.794, 1.673, 9.138], [-8.692, 1.673, 9.138], [-11.589, 1.673, 9.138], [-4.346, 4.182, 9.138], [-7.243, 4.182, 9.138], [-10.14, 4.182, 9.138], [-13.038, 4.182, 9.138], [-5.794, 6.691, 9.138], [-8.692, 6.691, 9.138], [-11.589, 6.691, 9.138], [-14.486, 6.691, 9.138], [-7.243, 9.2, 9.138], [-10.14, 9.2, 9.138], [-13.038, 9.2, 9.138], [-15.935, 9.2, 9.138], [-1.449, 0.836, 10.646], [-4.346, 0.836, 10.646], [-7.243, 0.836, 10.646], [-10.14, 0.836, 10.646], [-2.897, 3.346, 10.646], [-5.794, 3.346, 10.646], [-8.692, 3.346, 10.646], [-11.589, 3.346, 10.646], [-4.346, 5.855, 10.646], [-7.243, 5.855, 10.646], [-10.14, 5.855, 10.646], [-13.038, 5.855, 10.646], [-5.794, 8.364, 10.646], [-8.692, 8.364, 10.646], [-11.589, 8.364, 10.646], [-14.486, 8.364, 10.646], [-2.897, 1.673, 11.371], [-5.794, 1.673, 11.371], [-8.692, 1.673, 11.371], [-11.589, 1.673, 11.371], [-4.346, 4.182, 11.371], [-7.243, 4.182, 11.371], [-10.14, 4.182, 11.371], [-13.038, 4.182, 11.371], [-5.794, 6.691, 11.371], [-8.692, 6.691, 11.371], [-11.589, 6.691, 11.371], [-14.486, 6.691, 11.371], [-7.243, 9.2, 11.371], [-10.14, 9.2, 11.371], [-13.038, 9.2, 11.371], [-15.935, 9.2, 11.371], [-1.449, 0.836, 12.868], [-4.346, 0.836, 12.868], [-7.244, 0.837, 12.868], [-10.139, 0.836, 12.868], [-2.897, 3.345, 12.867], [-5.795, 3.346, 12.868], [-8.692, 3.345, 12.869], [-11.589, 3.346, 12.868], [-4.345, 5.854, 12.868], [-7.244, 5.854, 12.868], [-10.14, 5.854, 12.868], [-13.038, 5.855, 12.868], [-5.795, 8.365, 12.868], [-8.692, 8.364, 12.868], [-11.588, 8.364, 12.868], [-14.487, 8.362, 12.868], [-2.898, 1.672, 14.378], [-5.794, 1.674, 14.377], [-8.691, 1.673, 14.382], [-11.589, 1.672, 14.376], [-4.346, 4.181, 14.378], [-7.244, 4.181, 14.38], [-10.14, 4.181, 14.379], [-13.038, 4.183, 14.378], [-5.794, 6.691, 14.375], [-8.692, 6.692, 14.377], [-11.589, 6.69, 14.377], [-14.486, 6.69, 14.382], [-7.244, 9.201, 14.382], [-10.139, 9.2, 14.38], [-13.038, 9.2, 14.375], [-15.935, 9.2, 14.375], [-1.452, 0.838, 15.07], [-4.347, 0.835, 15.068], [-7.24, 0.838, 15.069], [-10.139, 0.836, 15.068], [-2.896, 3.345, 15.067], [-5.795, 3.347, 15.068], [-8.693, 3.345, 15.074], [-11.59, 3.343, 15.066], [-4.346, 5.851, 15.071], [-7.243, 5.855, 15.066], [-10.141, 5.854, 15.068], [-13.038, 5.856, 15.072], [-5.795, 8.364, 15.067], [-8.69, 8.364, 15.072], [-11.59, 8.364, 15.066], [-14.488, 8.363, 15.068], [-2.9, 1.677, 16.58], [-5.791, 1.672, 16.576], [-8.693, 1.669, 16.592], [-11.589, 1.672, 16.572], [-4.348, 4.178, 16.578], [-7.242, 4.185, 16.586], [-10.143, 4.181, 16.581], [-13.036, 4.18, 16.581], [-5.795, 6.691, 16.571], [-8.69, 6.69, 16.577], [-11.59, 6.693, 16.576], [-14.487, 6.694, 16.593], [-7.239, 9.199, 16.592], [-10.144, 9.198, 16.586], [-13.038, 9.2, 16.57], [-15.935, 9.2, 16.571], [-2.898, 0.0, 18.262], [-5.798, 0.004, 18.239], [-8.695, -0.004, 18.24], [-11.586, -0.001, 18.245], [-4.346, 2.509, 18.272], [-7.242, 2.51, 18.255], [-10.139, 2.508, 18.249], [-13.039, 2.505, 18.238], [-5.788, 5.018, 18.236], [-8.696, 5.015, 18.236], [-11.59, 5.024, 18.234], [-14.486, 5.018, 18.258], [-7.245, 7.528, 18.246], [-10.137, 7.526, 18.24], [-13.037, 7.526, 18.25], [-15.936, 7.53, 18.244], [-4.345, 0.83, 18.191], [-7.24, 0.835, 18.189], [-10.146, 0.837, 18.2], [-1.452, 0.839, 18.192], [-5.8, 3.346, 18.193], [-8.692, 3.345, 18.22], [-11.589, 3.339, 18.185], [-2.89, 3.351, 18.186], [-7.239, 5.858, 18.187], [-10.14, 5.855, 18.198], [-13.038, 5.854, 18.213], [-4.348, 5.853, 18.197], [-8.69, 8.364, 18.213], [-11.597, 8.367, 18.185], [-14.483, 8.368, 18.199], [-5.792, 8.356, 18.195], [-14.142, 11.163, 21.128], [-11.608, 3.973, 21.186], [-14.894, 6.814, 21.107], [-21.554, 12.554, 21.132], [-18.27, 9.651, 21.122], [-19.085, 5.355, 21.19], [-10.764, 8.255, 21.168], [-15.767, 9.198, 22.586], [-19.062, 12.053, 22.628], [-16.558, 4.924, 22.627], [-11.657, 10.657, 22.619], [-19.889, 7.75, 22.688], [-9.153, 3.47, 22.718], [-12.438, 6.368, 22.671], [-6.654, 2.995, 24.945], [-9.965, 5.862, 24.945], [-13.276, 8.73, 24.945], [-14.104, 4.428, 24.945], [-16.587, 11.597, 24.945], [-17.415, 7.296, 24.945], [-20.726, 10.163, 24.945], [-14.104, 11.119, 26.455], [-11.621, 3.95, 26.455], [-14.932, 6.818, 26.455], [-21.554, 12.553, 26.455], [-18.243, 9.686, 26.455], [-19.071, 5.384, 26.455], [-10.793, 8.252, 26.455], [-15.76, 9.208, 28.726], [-19.071, 12.075, 28.726], [-16.587, 4.906, 28.726], [-11.621, 10.641, 28.726], [-19.899, 7.774, 28.726], [-9.137, 3.473, 28.726], [-12.448, 6.34, 28.726], [-6.654, 2.995, 30.236], [-9.965, 5.862, 30.236], [-13.276, 8.73, 30.236], [-14.104, 4.428, 30.236], [-16.587, 11.597, 30.236], [-17.415, 7.296, 30.236], [-20.726, 10.163, 30.236]]}, "run_times": ["search of a film's placings with PET-MAD (234 atoms): 164 s on 16 vCPUs (AMD EPYC).", "r²SCAN+rVV10 relaxation of a slab (234 atoms): 447 s on 60 vCPUs (Intel Xeon).", "r²SCAN+rVV10 relaxation of a slab, 4 runs (42 to 192 atoms): 57 to 359 s each on 16 vCPUs (AMD EPYC, Intel Xeon).", "r²SCAN+rVV10 relaxation of a joined cell (234 atoms): 932 s on 32 vCPUs (Intel Xeon).", "r²SCAN+rVV10 relaxation of a bare slab, 2 runs (192 atoms): 477 to 587 s each on 16 vCPUs (AMD EPYC, Intel Xeon).", "r²SCAN+rVV10 relaxation of a bare film in the DFT code, 2 runs (42 atoms): 50 to 71 s each on 16 vCPUs (AMD EPYC)."]}